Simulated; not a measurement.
{"formula": "BaPdAs", "space_group": "P-6m2", "property": "electron–phonon coupling and superconductivity", "method": {"name": "Harmonic phonons and their coupling to the electrons by linear response in r²SCAN, without spin–orbit coupling, and then the isotropic Eliashberg equations, with an assumed μ* of 0.13, the conventional value (arXiv:cond-mat/9604124), which we take at the phonons' root mean square energy", "program": "dft", "known_error": "In our tests on 39 superconductors it gave 0.3 to 5.5 times the measured transition temperature, and typically 1.3 times, on 20 its λ was typically 1.5 times the value inferred from experiment, and a few metals that hardly superconduct, or don't, got transitions of up to 12 K."}, "notes": ["The mesh of phonons stands for a supercell 13 Å wide. The electrons' smearing of 0.4 eV, with which the phonons were calculated, can hide a weak charge-density wave. For the sums over the Fermi surface, the phonons and their coupling were interpolated onto a much denser mesh.", "Our own script gets the gap at 0 K, which is Δ and not 2Δ, from the isotropic transition by Mitrović's fit, the coherence length from that gap, and the penetration depth from λ and the plasma energy, as means over directions for a crystal without defects."], "caution": "Some of these results are doubtful; see the notes after them.", "values": {"electron_phonon_coupling_lambda": 0.49, "lambda_by_the_element_that_moves": {"Ba": 0.16, "Pd": 0.18, "As": 0.15}, "three_lowest_branches_share_of_lambda_percent": 50, "most_strongly_coupled_share_of_the_zone_that_gives_half_of_lambda_percent": 35, "superconducting_temperature_K": 0.74, "superconducting_temperature_at_other_mu_star_K": {"0.10": 1.3, "0.16": 0.37}, "superconducting_temperature_anisotropic_K": 0.79, "superconducting_temperature_by_mcmillans_formula_K": 0.83, "superconducting_temperature_by_allen_and_dynes_formula_K": 0.85, "superconducting_gap_meV": 0.11, "london_penetration_depth_nm": 56, "coherence_length_nm": 780, "sommerfeld_coefficient_with_phonon_enhancement_mJ_per_K2_per_mol_of_formula_units": 5.0, "states_of_both_spins_at_fermi_level_per_eV_per_atom": 0.47, "plasma_energy_eV": 4.3, "root_mean_square_fermi_speed_1e6_m_per_s": 0.63, "coupling_weighted_logarithmic_mean_phonon_energy_meV": 10, "coupling_weighted_root_mean_square_phonon_energy_meV": 12, "lambda_times_mean_square_phonon_energy_meV2": 77, "phonon_energy_below_which_half_of_lambda_lies_meV": 9.7, "highest_phonon_energy_meV": 25}, "structure": {"cell": {"a": 4.339, "c": 4.744}, "sites": [["Ba", "1a", 0, 0, 0], ["Pd", "1d", "1/3", "2/3", 0.5], ["As", "1f", "2/3", "1/3", 0.5]], "relaxed_in": "r²SCAN+rVV10", "starting_structure": "a calculated one from the Materials Project"}, "ground_state": {"method": "r²SCAN+rVV10", "program": "dft", "energy_above_hull_meV_per_atom": 0, "magnetic_order": "none"}, "notes_on_the_results": {"notes": ["The values aren't for the structure given, but for the one to which it relaxes again in r²SCAN without dispersion forces, where its volume is 1.7% larger.", "The anisotropic transition temperature is from equations that let the gap vary over the Fermi surface, and follow the density of states away from the Fermi level. At a quarter of that temperature, the middle 90% of the states at the Fermi level have gaps of 0.087 to 0.145 meV, a spread of 51% of their mean. With a transition under 1 K, that spread is unsure, and isn't among the values.", "With an eighth of the points on the mesh for the Fermi surface, λ comes out within 1%, and the transition within 0.1 K. The full mesh's density of states is within 3% of the converged one. The phonons' own mesh wasn't refined. The phonons were calculated directly at none of the wavevectors that would double the primitive cell, so an instability there could be missed."]}, "run_times": {"this_property": ["r²SCAN single point (3 atoms, 135 k-points): 6 s on 4 vCPUs (Intel Xeon).", "r²SCAN relaxation (3 atoms, 648 k-points, 4 steps): 13 s on 4 vCPUs (Intel Xeon).", "r²SCAN relaxation (3 atoms, 3,150 k-points, 4 steps): 8 s on 16 vCPUs (AMD EPYC).", "r²SCAN DFPT electron–phonon coupling with its ground state, Boltzmann resistivity and Eliashberg equations (3 atoms, 9×9×9 k-mesh, 3×3×3 q-mesh, 22×22×22 fine k- and q-mesh): 3.4 min on 16 vCPUs (AMD EPYC).", "Together these used 58 vCPU-minutes."]}}